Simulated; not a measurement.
{"title": "CCl₄ breaking its C–Cl bond, on bare Al(111)", "sort": "an etchant's dissociation", "process": "chemical etching, by neutral molecules or atoms in a vacuum, with no ions, light or solvent", "equation": "the surface + CCl₄(g) → CCl₃ (near the surface, with no covalent bond to it) + Cl (on 1 Al)", "notation": "A star marks an atom that is bound to the rest of the solid, a dot a dangling bond, and (g) one molecule or atom in the gas.", "surface": "bare Al(111).", "molecules": ["CCl₄, carbon tetrachloride"], "series": [{"series": "A molecule breaks one of its bonds on a bare surface (the surface: bare Al(111))", "what_changes": "the etchant", "here": "CCl₄"}, {"series": "A molecule breaks one of its bonds on a bare surface (the etchant: CCl₄)", "what_changes": "the surface and its site", "here": "bare Al(111)"}], "method": {"slab": "The slab was cut from the bulk crystal, with 4 atomic layers. The lowest 2 are held at the bulk's places. For this record DFT relaxed all but the 32 held atoms of the slab's 64 (Al₆₄), in a periodic cell of 11.28 by 11.28 Å at 120° (1.10 nm²) that is 25 Å high.", "dft": "Plane-wave PAW DFT, with a cutoff of 510 eV (around which the plane waves fade out), a 3×3 mesh of k-points centred on Γ, Gaussian smearing of 0.2 eV and a dipole correction. Each gas is one molecule in a box, at the same cutoff. Structures were converged on r²SCAN+rVV10's own forces, to 0.03 eV/Å unless a doubt says otherwise, by our optimiser, in which a learned potential only chooses the next point. Each energy is then a single point with a search for lower electronic states, magnetic ones included. The values in rev-vdW-DF2 and RPBE are such single points on r²SCAN+rVV10's structures, and not those methods' own minima or saddles. RPBE has no dispersion term, so can put a state that dispersion binds, as it does a large adsorbed molecule, far too high.", "search": "Paths were searched with the potential PET-MAD (PET-MAD-S 1.6, learned from r²SCAN without spin), with D3(BJ) added. From 2 choices of reacting atoms it relaxed 110 poses with the bonds half made, tried to climb from 20 of them to saddles, and drove the bonds from 10 other starts, and found 14 paths, repeats included. The choices were of these sorts: with only Cl drawn to Al; with Cl drawn to Al and C to Al. 5 of the lowest paths were then tried in DFT. The record gives one that runs downhill from the gas if there is one, and otherwise the lowest, preferring those without side reactions. Each saddle has a negative curvature in DFT, and was followed down on both sides. A lower path, or another reaction altogether, may exist. Any barrier between the gas and the path's start wasn't searched for in DFT. Beside those counts, a second search from 32 new starts, with another learned potential, offered DFT one further path. The path that is given came from it. The lowest product was sought from poses of the whole gas, and then by 607 relaxations in another learned potential, with the fragments set down at random sites or as in like cases' products. DFT relaxed 4 of the forms that those searches gave. The times that are listed leave out those searches' runs on the potentials.", "zero_point_terms": "They are harmonic, from the vibrations of 6 atoms at and around the reacting bonds, with all the others held.", "warnings": "The optimiser's points go through the program's interface for dynamics, which can warn of a trajectory's energy whenever the search jumps to an unrelated structure. A real change of electronic state at a given structure shows against its single point, and is then listed as a doubt."}, "known_errors": ["This sort of step hasn't been checked against measurements. Where 17 saddles from the same search were set against experiments, mostly for small molecules on silicon and metals, r²SCAN+rVV10's energy from the gas was off by 0.38 eV on average (70% of their mean size), and too low in 16. In a related check of 14 measured bonds of H, O, Cl and I atoms to metals, r²SCAN+rVV10 overbound by a mean 12% (28% in the four with a halogen), where RPBE erred by 5%.", "In a random 44 steps with a whole barrier, a harder search from another seed moved that by a mean 0.04 eV (3%), and lowered no highest saddle by over 0.05 eV, but in two it found only a barrier 0.3 or 0.5 eV (5 or 48%) higher. Of eight with a partial or stray path, it lowered one by 1.05 eV (75% of those barriers' mean). Of 11 with no barrier, it gave a saddle in one. ", "Energies are electronic ones, extrapolated to no smearing, with no zero-point, thermal or entropy terms and no spin–orbit coupling. They hold for this slab and coverage, and the slab's size wasn't varied for this case."], "doubts": ["Some of these results are doubtful; see the notes after them."], "reacting_bonds": {"mechanism_searched": "One C–Cl bond parts. The halves were drawn towards open atoms of the surface, but are free to end anywhere, or to part further.", "site_and_mechanism": "with only Cl drawn to Al", "bonds_to_break": ["Cl66–C65"], "pairs_that_the_search_drew_together": ["Al49–Cl66"]}, "outcome": "One saddle was found on the path. The lowest product found with no other bond of the gas parted is CCl₃ (on 1 Al) + Cl (on 1 Al).", "values": [{"quantity": "barrier", "definition": "The energy of the saddle less that of the path's start.", "eV": {"r²SCAN+rVV10": 0.08, "rev-vdW-DF2": 0.03, "RPBE": 0.15}, "agreement": "The slab's 2 methods with dispersion span 0.05 eV.", "zero_point_term_to_add_eV": {"r²SCAN+rVV10": -0.03}}, {"quantity": "saddle's energy from the gas", "definition": "The energy of the saddle less that of the reactants apart. It's negative where the saddle lies below the gas's level.", "eV": {"r²SCAN+rVV10": -0.29, "rev-vdW-DF2": -0.34, "RPBE": 0.33}, "agreement": "The slab's 2 methods with dispersion agree on the sign, and span 0.05 eV, or 17% of r²SCAN+rVV10's value. RPBE, without dispersion, has the opposite sign to r²SCAN+rVV10.", "zero_point_term_to_add_eV": {"r²SCAN+rVV10": -0.02}}, {"quantity": "reverse barrier", "definition": "The energy of the saddle less that of the path's end.", "eV": {"r²SCAN+rVV10": 0.83, "rev-vdW-DF2": 0.62, "RPBE": 0.76}, "agreement": "The slab's 2 methods with dispersion span 0.21 eV, or 25% of r²SCAN+rVV10's value.", "zero_point_term_to_add_eV": {"r²SCAN+rVV10": 0.0}}, {"quantity": "largest rise", "definition": "Each method's own largest rise from one state to a later one, between the reactants and the products, among the states that it calculated. In r²SCAN+rVV10 it's from the path's start to the saddle.", "eV": {"r²SCAN+rVV10": 0.08, "rev-vdW-DF2": 0.03, "RPBE": 0.33}, "agreement": "The slab's 2 methods with dispersion span 0.05 eV.", "zero_point_term_to_add_eV": {"r²SCAN+rVV10": -0.03}}, {"quantity": "adsorption energy", "definition": "The energy of the path's start less that of the reactants apart. It's negative where the gas binds, before it reacts. Only places near the reacting sites were searched.", "eV": {"r²SCAN+rVV10": -0.37, "rev-vdW-DF2": -0.37, "RPBE": 0.17}, "agreement": "The slab's 2 methods with dispersion agree on the sign, and span 0.00 eV, or 0% of r²SCAN+rVV10's value. RPBE, without dispersion, has the opposite sign to r²SCAN+rVV10.", "zero_point_term_to_add_eV": {"r²SCAN+rVV10": 0.0}}, {"quantity": "reaction energy", "definition": "The energy of the path's end less that of the reactants apart. It's negative where the step releases energy. The product is the minimum in which this path ends, and may not be the lowest.", "eV": {"r²SCAN+rVV10": -1.12, "rev-vdW-DF2": -0.96, "RPBE": -0.44}, "agreement": "The slab's 2 methods with dispersion agree on the sign, and span 0.16 eV, or 14% of r²SCAN+rVV10's value. RPBE, without dispersion, has the same sign as r²SCAN+rVV10.", "zero_point_term_to_add_eV": {"r²SCAN+rVV10": -0.03}}, {"quantity": "reaction energy to the lowest product found", "definition": "The energy of the same bond's splitting, to the lowest product of a separate search over sites and conformers, which a learned potential proposed and DFT relaxed. No path to that product was calculated. This case's series take this value. In it C65 is bonded to Cl68, Cl67, Cl69 and Al49; Cl66 is bonded to Al59.", "eV": {"r²SCAN+rVV10": -2.68, "rev-vdW-DF2": -2.68, "RPBE": -1.72}, "agreement": "The slab's 2 methods with dispersion agree on the sign, and span 0.00 eV, or 0% of r²SCAN+rVV10's value. RPBE, without dispersion, has the same sign as r²SCAN+rVV10."}], "rate_constants": {"about": "log₁₀ of rates in s⁻¹ over one saddle at one site, by harmonic transition-state theory. Each takes its method's energies, and r²SCAN+rVV10's quantum vibrations of the atoms that the zero-point terms cover, with those under 50 cm⁻¹ raised to that. The spread is that of the methods with dispersion. It isn't the whole error, since tunnelling, other paths, anharmonic motion and the other atoms' entropy are left out. None is given where a barrier is too low for the theory, or from a molecule that the method binds by under 3kT. They haven't been checked against measurements, and aren't rates of growth or etching.", "tables": [{"of": "From the gas over the saddle. It's for a free site and an ideal gas at 1 Torr, and holds while adsorbed molecules mostly desorb again. None is given where they would mostly fill the site.", "rates": [{"celsius": 600, "log10_per_second": {"r²SCAN+rVV10": 4.0, "rev-vdW-DF2": 4.3, "RPBE": 0.5}, "spread_in_decades": 0.3}]}, {"of": "From the path's start over the saddle. The molecule can desorb instead, so this doesn't rank gases by how readily they react.", "rates": [{"celsius": 25, "log10_per_second": {"r²SCAN+rVV10": 11.8, "rev-vdW-DF2": null, "RPBE": null}}]}, {"of": "Backwards from the path's end over the saddle.", "rates": [{"celsius": 25, "log10_per_second": {"r²SCAN+rVV10": -2.6, "rev-vdW-DF2": 0.8, "RPBE": -1.6}, "spread_in_decades": 3.4}, {"celsius": 250, "log10_per_second": {"r²SCAN+rVV10": 3.3, "rev-vdW-DF2": 5.3, "RPBE": 3.9}, "spread_in_decades": 2.0}, {"celsius": 600, "log10_per_second": {"r²SCAN+rVV10": 6.5, "rev-vdW-DF2": 7.7, "RPBE": 6.9}, "spread_in_decades": 1.2}]}]}, "notes": ["In the potential, 2 of the 14 paths that were found reached the product with no saddle."], "states": {"about": "All of these are r²SCAN+rVV10's, unless a key names another method. An atom's number is its place in the cell, and a bonded neighbour is any atom within about 1.3 times the sum of the covalent radii, which at a saddle can be a mere contact. Energies count from the surface before the step, with any arriving gas far away. An imaginary wavenumber is from DFT's curvature along a direction that the optimiser's model gave, so its size is a lower limit. Bader's charges are left out where their basins were doubtful, and on a slab with covalent bonds between like atoms, where their signs can mislead. Löwdin's are on another scale, and are too positive by the electrons that their orbitals miss, as their mean shows. Atoms' moments are Hirshfeld's. Where a molecule has no bound empty level, its LUMO is a state of its box. The dipole is the whole cell's, and is positive where its positive end is on top.", "in_order": [{"state": "the surface before the step", "is": "a minimum", "bonded_neighbours_Å": {"Al49": "9 Al at 2.82 to 2.83"}, "loewdin_charges_e": {"Al49": 0.05, "mean of all atoms": 0.05}, "work_function_eV": 4.14, "dipole_e_Å": 0.0}, {"state": "the arriving gas", "is": "a molecule of CCl₄", "lengths_Å": {"Cl66–C65": 1.77}, "bonded_neighbours_Å": {"C65": "Cl67 1.77, Cl68 1.77, Cl66 1.77, Cl69 1.77", "Cl66": "C65 1.77"}, "bader_charges_e": {"C65": 0.54, "Cl66": -0.13}, "loewdin_charges_e": {"C65": 0.1, "Cl66": 0.04, "mean of all atoms": 0.05}, "homo_lumo_gap_eV": {"r²SCAN+rVV10": 5.31}}, {"state": "the path's start", "is": "a minimum", "energy_eV": -0.37, "lengths_Å": {"Cl66–C65": 1.78, "Al49–Cl66": 3.64}, "bonded_neighbours_Å": {"Al49": "9 Al at 2.81 to 2.83", "C65": "Cl68 1.77, Cl66 1.78, Cl67 1.78, Cl69 1.78", "Cl66": "C65 1.78"}, "loewdin_charges_e": {"Al49": 0.04, "C65": 0.09, "Cl66": 0.06, "mean of all atoms": 0.05}, "work_function_eV": 3.98, "dipole_e_Å": 0.09}, {"state": "the saddle", "is": "a saddle", "energy_eV": -0.29, "lengths_Å": {"Cl66–C65": 1.95, "Al49–Cl66": 2.63}, "imaginary_wavenumber_per_cm": 166, "bonded_neighbours_Å": {"Al49": "Cl66 2.63, 9 Al at 2.82 to 2.86", "C65": "Cl68 1.75, Cl69 1.76, Cl67 1.76, Cl66 1.95", "Cl66": "C65 1.95, Al49 2.63"}, "loewdin_charges_e": {"Al49": 0.1, "C65": 0.04, "Cl66": 0.02, "mean of all atoms": 0.05}, "work_function_eV": 3.96, "dipole_e_Å": 0.1}, {"state": "the path's end", "is": "a minimum", "energy_eV": -1.12, "lengths_Å": {"Cl66–C65": 3.29, "Al49–Cl66": 2.2}, "bonded_neighbours_Å": {"Al49": "Cl66 2.20, 9 Al at 2.85 to 3.10", "C65": "Cl68 1.70, Cl69 1.71, Cl67 1.71", "Cl66": "Al49 2.20"}, "loewdin_charges_e": {"Al49": 0.25, "C65": -0.05, "Cl66": -0.33, "mean of all atoms": 0.05}, "moments_muB": {"cell": 0.98, "Al49": 0.0, "C65": 0.56, "Cl66": 0.01}, "work_function_eV": 4.42, "dipole_e_Å": -0.19}]}, "structures": {"about": "Positions in Å of the reacting groups and the atoms that hold them, with the vacuum along +z. The minima and saddles are r²SCAN+rVV10's. The slab is periodic in its plane, so two bonded atoms may be printed a cell apart.", "the path's start": "Al49 0.00 6.51 12.87; C65 -1.63 7.43 17.07; Cl66 -0.17 6.59 16.51; Cl67 -1.62 9.10 16.45; Cl68 -1.65 7.46 18.84; Cl69 -3.07 6.59 16.47", "the saddle": "Al49 0.00 6.51 12.92; C65 -0.84 7.02 16.81; Cl66 0.41 6.27 15.52; Cl67 -0.92 8.75 16.53; Cl68 -0.22 6.65 18.40; Cl69 -2.40 6.26 16.53", "the path's end": "Al49 0.00 6.51 13.24; C65 -2.37 8.04 17.05; Cl66 0.04 6.48 15.44; Cl67 -2.07 9.57 16.34; Cl68 -2.05 7.88 18.71; Cl69 -3.67 7.13 16.40"}, "notes_on_the_results": {"doubts": ["A lower electronic state turned up at the path's end, and was relaxed there. The path itself was followed in a higher one."]}, "run_times": ["search for the step's paths with the learned potential PET-MAD and D3(BJ) (69 atoms): 1,522 s on 16 vCPUs (AMD EPYC).", "starts for a second search with the learned potential PET-MAD and D3(BJ) (69 atoms): 330 s on 8 vCPUs (AMD EPYC).", "searches for saddles and their ends with a learned potential, and not DFT (69 atoms): 20 s on one shared H100.", "single points on a second search's paths with the learned potential PET-MAD and D3(BJ) (69 atoms): 33 s on 4 vCPUs (AMD EPYC).", "r²SCAN+rVV10 relaxation, with the learned potential PET-MAD choosing the steps, 8 runs (64 to 69 atoms): 70 to 245 s each on 16 vCPUs (AMD EPYC, AMD EPYC 9755, Intel Xeon, Intel Xeon Platinum 8488C).", "r²SCAN+rVV10 single point, with a search for lower electronic states, 11 runs (64 to 69 atoms): 106 to 265 s each on 16 vCPUs (AMD EPYC, AMD EPYC 9755, Intel Xeon, Intel Xeon 6975P-C).", "r²SCAN+rVV10 relaxation of a molecule in the DFT code, with the learned potential PET-MAD choosing the steps (5 atoms): 13 s on 8 vCPUs (AMD EPYC).", "r²SCAN+rVV10 single point of a molecule in the DFT code, with a search for lower electronic states (5 atoms): 16 s on 8 vCPUs (AMD EPYC).", "r²SCAN+rVV10 search for saddles and their ends in the DFT code, with the learned potential PET-MAD choosing the steps (69 atoms): 1,069 s on 16 vCPUs (AMD EPYC).", "rev-vdW-DF2 single point, with a search for lower electronic states, 2 runs (64 to 69 atoms): 141 to 165 s each on 16 vCPUs (AMD EPYC 9755, Intel Xeon).", "RPBE single point, with a search for lower electronic states, 2 runs (64 to 69 atoms): 113 to 128 s each on 16 vCPUs (AMD EPYC 9755, Intel Xeon).", "rev-vdW-DF2 single point of a molecule in the DFT code, with a search for lower electronic states (5 atoms): 15 s on 8 vCPUs (AMD EPYC).", "RPBE single point of a molecule in the DFT code, with a search for lower electronic states (5 atoms): 16 s on 8 vCPUs (Intel Xeon).", "rev-vdW-DF2 single points on 3 structures in the DFT code, with a search for lower electronic states (69 atoms): 358 s on 16 vCPUs (AMD EPYC).", "RPBE single points on 3 structures in the DFT code, with a search for lower electronic states (69 atoms): 261 s on 16 vCPUs (AMD EPYC).", "r²SCAN+rVV10 force constants by finite differences in the DFT code, 4 runs (64 to 69 atoms): 88 to 2,952 s each on 16 vCPUs (AMD EPYC 9755, Intel Xeon).", "r²SCAN+rVV10 force constants by finite differences in the DFT code (5 atoms): 65 s on 8 vCPUs (AMD EPYC)."]}